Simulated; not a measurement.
{"material": "amorphous C₆₁H₃₉ at 1.629 g/cm³", "family": "covalent amorphous films", "design": {"base": "C", "second": "H", "second_percent": 39, "third": null, "third_percent": 0, "fourth": null, "fourth_percent": 0, "packing": 64}, "nominal_atomic_percent": {"C": 61.0, "H": 39.0}, "method": "One cell of this glass, which learned potentials quenched from the melt and DFT then relaxed. One cell's values scatter about the glass's. Springs hindered gas molecules from forming while it was hot, and where there is Si they also hinder any O from bonding to C or H. The density is an input. So fast a quench leaves far more dangling bonds than a real film has, and the composition may really crystallise or unmix. VASP then calculated the cells in r²SCAN+rVV10 at one k-point, without spin. A cell counts as relaxed if no force is over 0.15 eV/Å. A learned potential proposes how the ions follow a strain or a field, and directions in which it slides are pinned. That can leave one cell's modulus a fifth too high. The moduli are Voigt's averages, an upper bound. Neighbours are counted within 0.4 Å of the sum of their covalent radii but not across four-membered rings, and their means are over the atoms other than hydrogen. The mean bond length averages each kind of bond's median, and leaves out bonds to hydrogen. The formation energy is from the elements' crystals and molecules, whose runs had their own cutoff and k-meshes, with no correction. The electrons' responses are plain r²SCAN's. The spectrum is of independent electrons on a finer mesh, with the empty bands raised by HSE06's shift. The index is at 633 nm, from ε∞ in a finite field, with that spectrum's dispersion. A defect's absorption can pull a cell's index below √ε∞.", "check_against_measurements": {"summary": "Against measurements on deposited films, at their measured densities, this method's mean error, and its root-mean-square error in a change, were: Young's modulus 15% high and 31% (9 cases, and 4 with no value); index 31% high and 76% (10 cases, and 7 with no value); dielectric constant κ 4% low and 23% (13 cases, and 1 with no value). Over amorphous materials of all sorts, they were 1% high and 2% for 50 bond lengths, and 1% high and 13% for 53 coordination numbers. The index did no better than predicting no change. No formation energy or thermal conductivity was compared.", "properties": {"Young's modulus": {"bar": "missed, with an error in a change of 31%, against a bar of 22% and 143% for predicting no change", "least_change_taken_as_resolved": "37%"}, "dielectric constant κ": {"bar": "missed, with an error in a change of 23%, against a bar of 15% and 40% for predicting no change", "least_change_taken_as_resolved": "27%"}, "mean bond length": {"bar": "missed, with an error in a change of 2.7% among films, against a bar of 2% and 22% for predicting no change", "least_change_taken_as_resolved": "4%"}, "mean coordination number": {"bar": "missed, with an error in a change of 13% (15% among films), against a bar of 10% and 69% for predicting no change", "least_change_taken_as_resolved": "17%"}}, "failed": {"refractive index": "an error in a change of 76%, against a bar of 3.5% and 18% for predicting no change"}}, "atoms_in_the_cell": {"C": 84, "H": 54}, "density_g_per_cm3": 1.629, "youngs_modulus_gpa": 64.856, "mean_coordination": 3.286, "mean_bond_length_angstrom": 1.458, "formation_energy_ev_per_atom": 0.142, "pressure_gpa": 1.342, "bulk_modulus_gpa": 44.009, "shear_modulus_gpa": 25.852, "hse06_gap_between_levels_at_gamma_ev": 0.347, "failures": ["It gave no response to a field. Its gap in r²SCAN is under 0.25 eV, which is too narrow for a finite field."], "structure_from_the_learned_potential": {"cubic_cell_side_angstrom": 10.272, "positions_angstrom": {"C": [[5.762, 4.763, 0.572], [7.965, 3.41, 0.4], [4.571, 4.193, 5.075], [0.006, 7.369, 9.849], [7.501, 0.301, 6.304], [5.024, 4.837, 6.363], [9.946, 0.159, 8.292], [4.203, 2.858, 5.071], [7.841, 7.892, 0.375], [2.154, 10.092, 0.59], [7.115, 4.33, 1.217], [2.344, 8.588, 2.857], [8.347, 7.229, 5.606], [7.219, 6.65, 0.64], [1.632, 4.059, 0.958], [2.623, 6.756, 6.023], [9.667, 1.606, 8.393], [7.815, 1.672, 6.528], [2.912, 0.272, 5.513], [5.055, 0.455, 8.678], [9.219, 9.435, 7.633], [10.165, 0.01, 4.11], [6.029, 6.169, 0.157], [0.193, 2.456, 9.187], [0.4, 0.893, 5.177], [7.834, 5.644, 1.544], [0.387, 4.357, 7.773], [6.692, 0.575, 2.156], [6.542, 1.776, 1.529], [7.85, 3.861, 5.194], [0.704, 4.819, 0.011], [0.095, 5.734, 7.239], [1.811, 6.39, 3.868], [3.85, 0.921, 6.508], [7.993, 3.339, 8.285], [3.991, 5.229, 7.491], [3.963, 1.936, 3.825], [2.579, 7.988, 5.336], [4.26, 2.207, 6.324], [1.109, 8.455, 9.497], [0.741, 9.924, 9.073], [8.636, 4.032, 9.435], [8.659, 0.991, 1.055], [8.107, 9.446, 6.788], [1.251, 1.916, 9.963], [4.215, 0.047, 7.527], [5.031, 4.2, 9.665], [2.986, 9.13, 5.958], [1.892, 7.974, 1.62], [3.416, 2.561, 2.648], [9.151, 8.157, 0.183], [5.071, 7.75, 8.735], [7.774, 2.106, 0.826], [9.814, 7.208, 5.322], [4.789, 5.013, 3.854], [2.219, 7.728, 3.966], [1.154, 4.397, 2.382], [5.728, 10.169, 2.99], [1.861, 8.756, 0.484], [1.393, 6.636, 1.525], [2.765, 9.984, 2.91], [4.038, 7.769, 7.673], [2.72, 1.9, 1.674], [1.585, 0.982, 5.769], [7.509, 2.46, 5.457], [1.888, 2.608, 0.719], [8.024, 0.106, 1.871], [3.461, 6.604, 7.124], [7.623, 8.184, 6.195], [2.624, 0.448, 1.737], [8.479, 2.196, 7.753], [1.753, 5.8, 5.259], [4.849, 0.675, 3.917], [0.696, 6.182, 0.297], [4.698, 5.234, 8.82], [1.433, 5.805, 2.651], [5.267, 6.436, 9.311], [3.392, 0.437, 4.084], [1.483, 0.524, 9.836], [10.191, 3.965, 9.23], [3.715, 9.028, 7.163], [5.735, 8.835, 3.159], [0.246, 5.904, 5.737], [0.596, 3.498, 3.19]], "H": [[2.062, 4.755, 5.309], [6.431, 8.208, 2.617], [5.341, 0.732, 4.878], [5.027, 4.769, 1.388], [7.651, 5.923, 2.591], [9.912, 7.33, 4.24], [4.796, 8.434, 9.545], [1.774, 8.027, 8.736], [9.688, 0.954, 0.755], [4.747, 2.703, 7.145], [3.2, 4.482, 7.478], [6.017, 8.153, 8.348], [0.467, 9.376, 3.988], [3.871, 5.376, 3.381], [6.002, 10.189, 8.731], [5.039, 8.356, 3.837], [6.54, 8.093, 6.144], [8.547, 3.905, 4.351], [0.436, 2.482, 2.863], [3.426, 3.633, 2.628], [1.654, 1.713, 6.566], [6.973, 4.416, 4.864], [8.281, 4.372, 6.047], [1.46, 4.171, 7.776], [5.746, 4.174, 6.833], [9.362, 9.214, 0.193], [5.379, 5.902, 4.078], [6.814, 0.118, 5.491], [5.325, 4.427, 3.112], [9.13, 10.02, 4.326], [4.673, 3.183, 9.596], [0.3, 3.734, 4.197], [7.098, 3.791, 7.886], [10.24, 3.627, 7.083], [9.624, 8.447, 7.787], [4.547, 0.31, 9.636], [8.451, 9.484, 2.282], [7.786, 6.411, 5.166], [5.569, 5.75, 6.125], [8.918, 5.574, 1.448], [2.608, 4.565, 0.881], [0.034, 8.066, 5.776], [6.915, 3.811, 2.148], [9.993, 5.1, 5.23], [7.057, 1.952, 4.611], [9.333, 6.0, 7.48], [0.748, 6.467, 7.704], [9.85, 6.964, 8.946], [10.155, 0.526, 3.151], [5.627, 2.347, 1.5], [8.332, 5.081, 9.426], [7.202, 8.77, 0.373], [9.942, 1.598, 5.55], [5.324, 1.505, 8.606]]}}, "structure_relaxed_by_dft": {"cubic_cell_side_angstrom": 10.272, "positions_angstrom": {"C": [[5.795, 4.778, 0.564], [7.986, 3.42, 0.437], [4.576, 4.213, 5.07], [0.027, 7.365, 9.85], [7.464, 0.266, 6.344], [5.011, 4.851, 6.377], [9.968, 0.135, 8.269], [4.212, 2.867, 5.068], [7.878, 7.922, 0.372], [2.188, 10.078, 0.577], [7.126, 4.366, 1.229], [2.356, 8.589, 2.856], [8.322, 7.199, 5.584], [7.239, 6.679, 0.609], [1.661, 4.049, 0.94], [2.598, 6.748, 6.024], [9.697, 1.583, 8.373], [7.799, 1.645, 6.544], [2.895, 0.285, 5.515], [5.023, 0.464, 8.702], [9.248, 9.417, 7.61], [10.163, 0.043, 4.11], [6.048, 6.179, 0.138], [0.228, 2.435, 9.158], [0.402, 0.961, 5.15], [7.855, 5.682, 1.535], [0.381, 4.351, 7.754], [6.739, 0.577, 2.221], [6.624, 1.828, 1.694], [7.808, 3.835, 5.188], [0.736, 4.811, 10.252], [0.073, 5.732, 7.224], [1.797, 6.385, 3.855], [3.843, 0.928, 6.512], [7.996, 3.304, 8.302], [3.967, 5.228, 7.503], [3.985, 1.94, 3.837], [2.543, 7.989, 5.343], [4.251, 2.226, 6.331], [1.127, 8.442, 9.484], [0.765, 9.902, 9.064], [8.663, 4.01, 9.45], [8.68, 0.975, 1.047], [8.106, 9.419, 6.786], [1.299, 1.907, 9.928], [4.195, 0.057, 7.532], [5.076, 4.182, 9.648], [2.942, 9.137, 5.971], [1.941, 7.959, 1.609], [3.425, 2.56, 2.653], [9.199, 8.169, 0.232], [5.008, 7.753, 8.759], [7.831, 2.142, 0.926], [9.786, 7.184, 5.283], [4.813, 5.048, 3.853], [2.199, 7.73, 3.964], [1.154, 4.388, 2.345], [5.746, 10.154, 3.006], [1.903, 8.742, 0.467], [1.44, 6.628, 1.504], [2.785, 9.984, 2.91], [4.004, 7.774, 7.674], [2.767, 1.897, 1.656], [1.586, 1.042, 5.747], [7.458, 2.437, 5.485], [1.933, 2.596, 0.685], [8.058, 0.085, 1.87], [3.426, 6.6, 7.135], [7.612, 8.152, 6.203], [2.672, 0.445, 1.726], [8.492, 2.173, 7.752], [1.736, 5.786, 5.239], [4.862, 0.668, 3.922], [0.732, 6.169, 0.271], [4.682, 5.23, 8.83], [1.438, 5.8, 2.632], [5.226, 6.444, 9.328], [3.405, 0.431, 4.09], [1.512, 0.504, 9.814], [10.21, 3.95, 9.21], [3.683, 9.032, 7.165], [5.732, 8.813, 3.136], [0.227, 5.889, 5.72], [0.534, 3.504, 3.127]], "H": [[2.045, 4.737, 5.283], [6.436, 8.187, 2.599], [5.343, 0.736, 4.892], [5.022, 4.812, 1.356], [7.672, 5.98, 2.582], [9.874, 7.283, 4.193], [4.714, 8.442, 9.561], [1.788, 8.009, 8.719], [9.706, 0.927, 0.726], [4.733, 2.723, 7.161], [3.186, 4.464, 7.489], [5.974, 8.152, 8.398], [0.451, 9.389, 4.042], [3.9, 5.476, 3.421], [5.952, 10.166, 8.793], [5.01, 8.32, 3.78], [6.525, 8.057, 6.173], [8.448, 3.873, 4.295], [0.376, 2.484, 2.797], [3.38, 3.636, 2.669], [1.674, 1.803, 6.518], [6.912, 4.395, 4.912], [8.29, 4.345, 6.019], [1.46, 4.172, 7.742], [5.739, 4.185, 6.851], [9.447, 9.219, 0.287], [5.461, 5.901, 4.083], [6.713, 0.082, 5.586], [5.301, 4.462, 3.073], [9.116, 10.077, 4.316], [4.721, 3.159, 9.597], [0.205, 3.748, 4.125], [7.063, 3.724, 7.95], [10.227, 3.624, 7.06], [9.663, 8.429, 7.754], [4.48, 0.343, 9.65], [8.486, 9.46, 2.281], [7.754, 6.378, 5.149], [5.556, 5.774, 6.153], [8.942, 5.607, 1.433], [2.64, 4.557, 0.864], [0.007, 8.057, 5.718], [6.933, 3.89, 2.182], [9.986, 5.066, 5.223], [6.957, 1.936, 4.661], [9.303, 5.985, 7.464], [0.724, 6.475, 7.687], [9.838, 6.973, 8.953], [10.183, 0.512, 3.123], [5.712, 2.406, 1.7], [8.359, 5.063, 9.424], [7.242, 8.811, 0.407], [9.948, 1.693, 5.493], [5.319, 1.51, 8.615]]}}, "run_times": ["melt and quenches on learned NEPs in LAMMPS, and an anneal on PET-MAD-S 1.6, 6 runs (138 to 139 atoms): 6,559 to 9,698 s each on 4 vCPUs (AMD EPYC, Intel Xeon).", "r²SCAN+rVV10 relaxation in VASP, 5 runs (138 to 139 atoms): 298 to 2,368 s each on 16 vCPUs (AMD EPYC, Intel Xeon).", "r²SCAN response to a field in VASP, with no result, 2 runs: 115 to 4,505 s each on 16 vCPUs (AMD EPYC, Intel Xeon).", "r²SCAN+rVV10 elastic constants in VASP, 5 runs (138 to 139 atoms): 799 to 1,213 s each on 16 vCPUs (AMD EPYC, Intel Xeon).", "HSE06 levels in VASP, 4 runs (138 to 139 atoms): 64 to 810 s each on 16 vCPUs (AMD EPYC, Intel Xeon).", "r²SCAN optical spectrum in VASP, 4 runs (138 to 139 atoms): 229 to 710 s each on 16 vCPUs (AMD EPYC, Intel Xeon).", "r²SCAN response to a field in VASP, 2 runs (139 atoms): 1,543 to 2,872 s each on 16 vCPUs (AMD EPYC, Intel Xeon).", "r²SCAN+rVV10 force constants in VASP, 2 runs (139 atoms): 677 to 695 s each on 16 vCPUs (AMD EPYC)."]}